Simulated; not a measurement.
{"formula": "Ti6Fe5Ir", "space_group": "Cmmm", "property": "magnetocrystalline anisotropy and orbital moments", "method": {"name": "r²SCAN with spin–orbit coupling, in the projected form, by second variation, summed by tetrahedra, without the spins' canting", "program": "dft", "known_error": "On 20 ferromagnetic metals in our tests, given their measured structures and orders, it had the measured easy direction for 16 and the anisotropy constant within a factor of two for 10, but another order can reverse its sign. r²SCAN has no unique form for spins that can tilt. On 60 random magnets with small cells, in the DFT code but with smearing, older PAW data and coarser k-meshes, the spin–orbit part in its multicollinear form, which we trust less, differed from the projected form's by a median of 21%, and had the other sign for 6."}, "notes": ["With so heavy an element, second variation can be a third off a self-consistent result.", "The anisotropy is for 0 K, and includes the dipolar energy. We haven't tested the orbital moments against measurements.", "An element's sites are numbered as they come in the structure.", "The remaining notes are on the crystal's structure and ground state.", "r²SCAN puts the magnetic metals Cr, Fe and Co too low in energy beside many of their compounds, so one that has been made can seem unstable, most of all where that element is among its competing phases.", "r²SCAN can give a metal moments that are too large, or that the real one lacks, and can choose the wrong order."], "structure": {"cell": {"a": 4.239, "b": 12.7, "c": 5.993}, "sites": [["Ti", "4k", 0, 0, 0.2418], ["Ti", "8n", 0, 0.3299, 0.247], ["Fe", "2b", 0.5, 0, 0], ["Fe", "4i", 0, 0.1662, 0], ["Fe", "4j", 0, 0.1665, 0.5], ["Ir", "2c", 0.5, 0, 0.5]], "relaxed_in": "r²SCAN", "starting_structure": "a calculated one from the Alexandria database"}, "values": {"anisotropy_constant_MJ_per_m3": 0.63, "anisotropy_energy_meV_per_magnetic_atom": 0.13, "easy_axis": "b", "direction_is_clear_of_the_k_point_error": true, "spin_magnetisation_T": 0.1, "orbital_moments_μB": {"spins along b": {"Ti1": -0.032, "Ti2": -0.017, "Fe1": 0.024, "Fe2": 0.027, "Fe3": 0.027, "Ir": 0.026}, "spins along c": {"Ti1": -0.022, "Ti2": -0.021, "Fe1": 0.023, "Fe2": 0.025, "Fe3": 0.027, "Ir": 0.03}}}, "ground_state": {"method": "r²SCAN", "program": "dft", "energy_above_hull_meV_per_atom": 4, "magnetic_order": "ferrimagnetic"}, "notes_on_the_results": {"notes": ["Spin–orbit coupling is added to the collinear state by second variation. In r²SCAN the spin moments within atomic spheres are Ti1 −0.58, Ti2 −0.63, Fe1 1.43, Fe2 1.37, Fe3 1.46, Ir 0.12 μB. The magnetic atoms are taken to be those of Fe1, Fe2 and Fe3.", "The easiest direction is b. Spins along c cost 0.127 meV per magnetic atom more, and along a, the hardest, 0.129. The barrier between the first two is K = 0.63 MJ/m³, to within about 0.06 from the k-points and how they are summed.", "In meV per magnetic atom, the energy along c less that along b is made of +0.125 from spin–orbit coupling in second variation with smearing, +0.002 from removing the smearing and +0.000 from the dipolar fields between the atoms (without a sample's shape). Half the change in each element's spin–orbit energy is Ti −0.012, Fe +0.021, Ir +0.122. That splits what two elements cause together equally between them, and would add up to the first part if second order were exact.", "Orbital moments are means over a site's atoms, projected on orthogonalised (Löwdin) atomic orbitals, in second variation, and positive where parallel to the atom's spin.", "The anisotropy field 2|K|/M would be 15.7 T and the hardness 8.84, but no field, magnetic hardness or energy product is given as a value where μ₀M is under 0.2 T.", "The dipolar part is summed over the spin density of the run without spin–orbit coupling. It leaves out each atom's field on itself, taking an atom to be all the points that lie nearest to it.", "In its projected form, r²SCAN sees the spin density only along the direction that is being tested, so a tilt of the spins away from that direction has no exchange field. Symmetry lets the spins cant when they lie along some of these directions. The projected form leaves out the energy of that canting, which can exceed the whole anisotropy, and reverse its sign.", "The finest k-mesh has 8,100 points. The directions' energies are summed on it by tetrahedra, which have no smearing but converge more slowly with the k-mesh. The density, the spin and orbital moments and the elements' shares have a Gaussian smearing of 0.1 eV. The PAW data and the cutoff, of 627 eV, are the defaults of the DFT code."]}, "run_times": {"this_property": ["r²SCAN single point (12 atoms, 300 k-points, spin-polarised): 57 s on 8 vCPUs (Intel Xeon).", "NumPy and SciPy, dipolar sum over the spin density: 7 s on 8 vCPUs (Intel Xeon).", "r²SCAN single point with force-theorem magnetic anisotropy, continued from the converged state, 2 runs (12 atoms, 300 k-points, spin-polarised): 6.7 min (2,400-point k-mesh for the non-self-consistent bands) and 14 min (8,100-point k-mesh for the non-self-consistent bands) on 8 vCPUs (Intel Xeon).", "Together these used 2.9 vCPU-hours."]}}